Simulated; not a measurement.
{"film": "amorphous InGaZnO₄ of low density (5.24 g/cm³)", "defect": "one added H", "method": "Plane-wave PAW DFT in VASP 6.6.1, with the potentials In_d, Ga_d_GW, Zn, O and H, at 450 eV, in a periodic amorphous cell of about 72 metal atoms, made self-consistent at the one k-point (¼, ¼, ¼). Each run begins with a rough one in PBEsol, which in a charged cell gives a BRMIX warning, as it starts from neutral atoms. Every run is a single point at a structure that r²SCAN relaxed in our DFT code, in a cell that a learned potential had quenched. A defect's structure is a minimum from a search about one site. It needn't be the lowest there, nor its charge the stable one. The cell has one defect for about 100 O, and a uniform background cancels any charge. Its O are matched to the perfect film's by the least movement, which also names any vacant site, and a distance from the defect is from the nearest of that site and its H. r²SCAN and LAK are meta-GGAs, and HSE06 is a screened hybrid. A quadrupole coupling, as NMR sees it, is C_Q = eQV_zz/h, where V_zz is the largest principal value in size of the electric field gradient at the nucleus, with the atoms at rest and no spin. η is that tensor's asymmetry, from 0 to 1, and near 1 the sign of C_Q means little. Q is 2.85783 for ²H, −25.58 for ¹⁷O, 772 for ¹¹⁵In, 107 for ⁷¹Ga and 122 for ⁶⁷Zn, in mb (Pyykkö, Mol. Phys. 116, 1328, 2018), the last good to 8%. The cores are frozen, so their polarisation is left out. The atoms described are any H, any hydroxyl's O, the nearest metal to any H on metal and, where electrons are trapped, the nearby metal or pair of metals whose spheres gain most s electrons in r²SCAN. Beside an H, those must also match the metals that hold the electrons in our DFT code. If that leaves no O or no metal, the most changed one is added, which is that within 4 Å whose 1s level the defect moves most, up or down. In, Ga and Zn count as bonded to O within 2.65, 2.35 and 2.5 Å, and to H within 2.45, 2.2 and 2.25, and H to O within 1.3.", "film's_making": "The film is modelled by 8 cubic, periodic and stoichiometric cells of 168 atoms, with no surface and no hydrogen of their own. A learned potential cooled each from a melt, at 10 K/ps from 1,900 to 700 K, in a swollen box that it then released, which left it less dense, with wider voids. r²SCAN relaxed the cells to zero pressure, though a cube keeps a shear stress of about 1 GPa, and aged them: it put a vacancy (neutral, and +2) or a proton at each O, or a hydride beside each metal atom, relaxed, undid that and relaxed again, and kept any form that was over 0.04 eV lower with no O–O or metal–metal bond. A wider search can still find lower ones. A sputtered or ALD film isn't made so, and its structure may differ.", "known_errors": "Against PySCF's r²SCAN with all electrons in 11 small molecules, the gradients at In, Ga and Zn were on average 10 to 12% too small with the usual potentials, and 2 to 4% with semicore ones, which free the next s and p shells. With either they were about 4% too small at O, and 3% too large at H. In four cells of amorphous InGaZnO₄, semicore potentials raised In's by 10%, Ga's by 9% and Zn's by 4%. No value here is corrected for that. In five defects' cells with the usual potentials, a cutoff of 600 eV or four k-points moved an element's in r²SCAN by under 1% on average. No larger cell was tried, and no second code has repeated a film.", "lab_check": "Against seven measured couplings of Zn, Ga and O in crystalline oxides and hydroxides, r²SCAN's median miss was 20%, which misses our bar of 15%, LAK's 20% and HSE06's 18%. r²SCAN's were 20 to 26% too small at three Ga, 43% at the one Zn, and up to 17% too large at three O. With semicore potentials, which we tried afterwards, its median miss was 18%. We found none at In or H, or in a film.", "series": "Quadrupole couplings: added H atoms in amorphous InGaZnO₄ of low density (5.24 g/cm³)", "cell": {"name": "cell 1, site 128", "atoms_with_no_defect": "In24 Ga24 Zn24 O96", "side_Å": 13.43, "film's_density_g/cm³": 5.24}, "charge": "+1", "hydrogen_is": "a hydroxyl", "atoms_within_4_Å_of_the_defect_or_described_below,_by_their_numbers_in_this_cell,_xyz_in_Å": "H 168: 0.00 0.00 0.00; O 83: 0.48 -0.84 0.14; O 139: -0.15 1.86 -0.45; Ga 27: 2.24 -0.52 -0.30; Zn 50: -0.42 -2.11 1.40; Zn 55: 1.27 2.29 0.87; O 128: 0.97 1.12 2.44; O 130: 2.73 1.31 -0.25; O 89: -2.40 -1.81 1.06; O 150: 1.37 1.09 -2.74; Ga 29: 0.37 2.50 -2.08; O 84: -3.19 1.42 -0.27; In 16: -1.80 3.02 0.12; Zn 61: -3.43 -0.13 0.89; O 160: 2.89 -1.47 -1.66; Zn 70: 1.25 -0.40 3.53; O 103: 3.54 -0.91 0.98; O 92: 0.50 -2.20 3.17; O 153: -0.48 3.35 1.92; O 155: -0.68 -3.89 0.60", "about_this_form": ["A wider search in r²SCAN has since found a lower form at this site and charge."], "nuclei": [{"nucleus": "²H of atom 168", "is": "a hydroxyl's H", "neighbours_(and_how_many_O_each_metal_has)": "nearest O at 0.982 and 1.92 Å; its O has Ga at 1.84 Å (4 O), Zn at 2.00 Å (4 O)", "C_Q_MHz": {"r²SCAN": 0.243, "LAK": 0.242, "HSE06": 0.244}, "η": {"r²SCAN": 0.11, "LAK": 0.11, "HSE06": 0.11}}, {"nucleus": "¹⁷O of atom 83", "is": "a hydroxyl's O", "neighbours_(and_how_many_O_each_metal_has)": "Ga at 1.84 Å (4 O), Zn at 2.00 Å (4 O); H at 0.982 Å", "from_the_defect_Å": 0.98, "in_the_perfect_film": "Ga at 1.79 Å (4 O), Zn at 1.91 Å (4 O), Zn at 1.96 Å (4 O)", "moved_from_there_Å": 0.29, "in_the_perfect_film_in_r²SCAN": {"C_Q_MHz": 4.73, "η": 0.99}, "C_Q_MHz": {"r²SCAN": 7.55, "LAK": 7.27, "HSE06": 7.7}, "η": {"r²SCAN": 0.51, "LAK": 0.6, "HSE06": 0.5}}, {"nucleus": "⁷¹Ga of atom 27", "is": "the most changed metal within 4 Å", "neighbours": "O at 1.78, 1.84, 1.87 and 1.90 Å; nearest metal In at 2.98 Å", "from_the_defect_Å": 2.31, "in_the_perfect_film": "O at 1.77, 1.79, 1.85 and 1.93 Å; nearest metal Zn at 2.71 Å", "moved_from_there_Å": 0.25, "in_the_perfect_film_in_r²SCAN": {"C_Q_MHz": 22.2, "η": 0.91}, "C_Q_MHz": {"r²SCAN": 19.5, "LAK": 19.4, "HSE06": 20.1}, "η": {"r²SCAN": 0.52, "LAK": 0.52, "HSE06": 0.51}}], "other_atoms_within_4_Å": {"columns": "the atom (and its neighbours), its distance from the defect in Å, C_Q in MHz in the perfect film in r²SCAN, the same here in r²SCAN, LAK and HSE06, and η here in r²SCAN", "rows": ["O 139 (InGaZn) 1.92 4.75 2.85 2.62 2.94 0.29", "Zn 50 (4 O) 2.57 -16.7 13.0 13.3 13.2 0.64", "Zn 55 (5 O, was 4 O) 2.76 41.1 8.6 8.8 9.0 0.51", "O 128 (GaZn2) 2.86 4.76 5.56 5.16 5.75 0.30", "O 130 (In2GaZn) 3.03 2.63 1.70 1.62 1.80 0.90", "O 89 (In2Zn2) 3.18 -1.62 -1.31 -1.17 -1.37 0.65", "O 150 (InGa2) 3.25 5.13 4.45 4.13 4.61 0.54", "Ga 29 (4 O) 3.27 14.0 14.3 14.3 14.7 0.57", "O 84 (In2Zn) 3.50 4.80 5.09 4.62 5.37 0.28", "In 16 (6 O) 3.51 186 237 234 249 0.50", "Zn 61 (4 O) 3.54 -19.5 -17.1 -17.4 -17.9 0.22", "O 160 (Ga2Zn) 3.64 4.80 5.12 4.71 5.30 0.66", "Zn 70 (4 O) 3.76 -18.9 -20.5 -20.7 -21.4 0.17", "O 103 (InGa2) 3.78 4.62 5.21 4.85 5.45 0.63", "O 92 (GaZn3) 3.89 1.92 -2.19 -2.20 -2.22 0.87", "O 153 (InGa2Zn, was InGa2) 3.89 5.49 3.91 3.65 4.09 0.50", "O 155 (In2Zn) 3.99 5.07 5.07 4.67 5.28 0.45"]}, "run_times": ["r²SCAN ground state, with core levels and field gradients, in VASP, 2 runs (168 to 169 atoms): 1,015 to 1,159 s each on 16 vCPUs (AMD EPYC).", "LAK ground state, with core levels and field gradients, in VASP (169 atoms): 1,302 s on 16 vCPUs (AMD EPYC).", "HSE06 ground state, with core levels and field gradients, in VASP (169 atoms): 2,500 s on 16 vCPUs (Intel Xeon)."]}